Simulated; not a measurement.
{"formula": "AgInTe2", "space_group": "I-42d", "property": "phonon-limited carrier mobility", "of": {"carriers": "electrons"}, "method": {"name": "An attempt at the Boltzmann equation with all phonons and electron–phonon matrix elements in PBEsol at the structure given", "program": "ABINIT 10.8.3"}, "notes": ["The remaining notes are on the crystal's structure and ground state.", "r²SCAN+rVV10 puts Cu's and Ag's filled d levels too high, so such a compound's gap is typically 0.6 to 1.1 eV too narrow, and can close.", "With spin–orbit coupling a gap in r²SCAN+rVV10 is usually too narrow, so it needn't be nearer the real one than the gap without."], "caution": "Some of these results are doubtful; see the notes after them.", "structure": {"cell": {"a": 6.481, "c": 12.74}, "sites": [["Ag", "4a", 0, 0, 0], ["In", "4b", 0, 0, 0.5], ["Te", "8d", 0.2459, 0.25, 0.125]], "relaxed_in": "r²SCAN+rVV10", "starting_structure": "a measured one from the Crystallography Open Database"}, "values": {"drift_mobility_300K_cm2_per_V_s": null}, "ground_state": {"method": "r²SCAN+rVV10", "program": "our DFT code", "energy_above_hull_meV_per_atom": 0, "magnetic_order": "none"}, "notes_on_the_results": {"notes": ["No value is given, since we calculate the scattering in PBEsol, in which this crystal's valence and conduction bands overlap or lie under 0.1 eV apart, or else meet once spin–orbit coupling is added."], "on_the_method": {"known_error": "It leaves out defects, dopants, polarons and two-phonon scattering, and our tests, in which ten mobilities came out 0.7 to 3.2 times those measured, had no run that failed a check, as this one did."}}, "run_times": {"this_property": ["ABINIT, PBEsol search for band valleys with its ground state (8 atoms): 8.1 min on 32 vCPUs (Intel Xeon)."]}}